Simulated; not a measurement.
{"step": "Ru(chd)(CO)3* → Ru(chd)(CO)2* + CO*", "abbreviations": {"chd": "1,3-cyclohexadiene, C6H8"}, "face": "RuAl(100)", "about": "Part of a network of reactions for the thermal atomic layer deposition of RuAl on itself. The slab was cut from the crystal at rev-vdW-DF2's lattice (a = 2.993 Å), and is 8.8 Å thick, with its lowest 57% of atoms held and Al outermost. In rev-vdW-DF2 it had the lowest surface energy of 8 endings of 5 low-index faces that aren't polar, each in its smallest cell, at chemical potentials midway between those of the film's equilibria with its two neighbouring solids. In rev-vdW-DF2's tests of this slab with Cl, CO and an adatom, a finer k-mesh than the energies' moved an energy of adsorption by up to 0.02 eV (0.9%), a wider cell (where the site was the same) by 0.02 eV (0.9%), and more held layers by 0.02 eV (1.2%), where the percentages are of those energies' mean size.", "method": "Plane-wave PAW DFT in our DFT code. rev-vdW-DF2 made the structures and vibrations, from starts that learned potentials proposed, and r²SCAN+rVV10, optB88-vdW and RPBE are single points on those structures. optB88-vdW is close kin to rev-vdW-DF2, so their agreement shows little, and RPBE has no dispersion, so it binds large fragments too weakly. A star marks what is adsorbed. Each fragment is alone in its cell on a clean face, where a film that grows is crowded and rough. Energies are electronic, with no zero-point energy unless they say so. The slab is Al72Ru54, with its lowest 72 atoms held, in a cell of 1.61 nm² by 30 Å, with a dipole correction. Its k-mesh is 2×2 shifted for structures and 3×3 for energies, which are extrapolated from a Gaussian smearing of 0.2 eV. Each energy had a search for lower electronic states. rev-vdW-DF2's also tested for a magnet, and the other methods have spin only where it found one. Wavenumbers are with the slab held still, so by the reduced mass the stretch of a bond to one of its atoms is too low, by up to about half where that atom is much the lighter. Reactants and products are each at their lowest found, and apart, from runs that aren't among those timed here. For a metal complex that any cycle doses, a whole silane, H2, O2, O3 and N2O, that is only among the forms in which it lands from the gas. Free molecules and solids were relaxed in rev-vdW-DF2 too, in cells and meshes of their own, and each method has one cutoff for them and the slab. Atoms count as bonded within 1.22 times the sum of their covalent radii plus 0.1 Å, and hollows of different stacking aren't told apart.", "search": "The learned potential PET-MAD began 18 scans and 40 guesses with the bonds half made, and refined the lowest. Another learned potential climbed from 32 copies of the lowest tops. DFT tried 2 of the lowest paths, and a lower one may exist. Moves between sites and conformers are taken to be faster than the step. One calculator jumped between all these structures, which is the likely cause of any warning on its trajectory's energy.", "known_errors": ["Against 15 barriers of small molecules on Ru, Rh, Ir and NiAl, derived from measurements (three are those of functionals that match molecular beams, one of them RPBE), the mean absolute error was 0.41 eV (46% of the mean size) in rev-vdW-DF2, 0.50 (55%) in r²SCAN+rVV10, 0.35 (39%) in optB88-vdW and 0.16 (18%) in RPBE. On average rev-vdW-DF2 put the 7 from the gas 0.56 eV (77%) too low, the 5 splittings on the surface 0.29 eV (31%) too low and the 3 recombinations 0.28 eV (22%) too high. In rev-vdW-DF2, 29 differences between them of over 0.2 eV (0.87 on average) were 58% off, and 86% had the right sign. So rev-vdW-DF2 missed our pass mark (0.2 eV and 25%, with differences under 50% off and 85% right in sign). RPBE met it. Trends between faces are barely tested. No measured case had a halogen, a precursor or a large ligand, or was on Mo or a silicide.", "In all 26 whole reactions that were checked against tabulated enthalpies (of metal halides, carbonyls and RuO₄), all four methods put the way from the gaseous precursor to the film too far uphill, by a mean 1.6 to 1.9 eV a molecule (47% to 57% of the mean size). Their spread doesn't show this error, and how it's shared among the steps is unknown.", "A random 162 steps were searched again on PET-MAD alone, about three times as hard and from another seed. In rev-vdW-DF2 its top was over 0.1 eV lower (about 14% of a typical barrier) in 24, and that much higher in 11. Only 10 of the lower ones were converged saddles that lead to the products, and those were at most 0.5 eV lower.", "As a test of the program alone, VASP made r²SCAN+rVV10 single points on the same structures for 1099 steps of smaller fragments without spin. Its barriers differed from our DFT code's by a mean 0.004 eV (0.6% of their mean size), and by at most 0.03."], "outcome": "The top is a saddle that was converged on DFT's forces, with a negative curvature along its mode. DFT relaxations from its two sides gave the structures before and after it. Those could stop at 0.05 eV/Å, so either may be a shelf and no true minimum. It's the highest point of a path of several stages, not all of which DFT followed.", "top_above_the_reactants_eV": {"rev-vdW-DF2": 0.59, "r²SCAN+rVV10": 0.61, "optB88-vdW": 0.63, "RPBE": 0.87, "range": "0.28 eV, 41% of their mean size (0.04 eV without RPBE)"}, "top_above_the_free_molecule_eV": {"rev-vdW-DF2": -0.92, "r²SCAN+rVV10": -0.9, "optB88-vdW": -1.06, "RPBE": 0.92, "range": "1.98 eV, 208% of their mean size (0.16 eV without RPBE)", "signs": "differ, but only by RPBE's"}, "reaction_energy_eV": {"rev-vdW-DF2": -1.05, "r²SCAN+rVV10": -1.01, "optB88-vdW": -0.98, "RPBE": -1.18, "range": "0.20 eV, 19% of their mean size (0.07 eV without RPBE)", "signs": "agree"}, "rates": {"about": "By transition-state theory, at kT/h over the highest in free energy of the top and the two sides, with no tunnelling, diffusion or count of equivalent paths. Where two fragments meet, a constant is per site, and is to be multiplied by both coverages. The adsorbate's atoms vibrate harmonically on a rigid slab, with imaginary modes and those under 50 cm⁻¹ raised to that, which understates the entropy of what is loosely bound.", "°C": [200, 300, 400], "forward": {"rev-vdW-DF2_zero_point_change_to_the_top_eV": -0.03, "rev-vdW-DF2_prefactor_over_the_top_at_300_°C_per_s": "6.2e+11", "log10_rate_constant_per_s": {"rev-vdW-DF2": [5.8, 6.8, 7.6], "r²SCAN+rVV10": [5.6, 6.6, 7.4], "optB88-vdW": [5.4, 6.5, 7.3], "RPBE": [2.8, 4.4, 5.5], "range": [3.0, 2.4, 2.1], "range_without_RPBE": [0.4, 0.3, 0.3]}}, "backward": {"rev-vdW-DF2_zero_point_change_to_the_top_eV": 0.0, "rev-vdW-DF2_prefactor_over_the_top_at_300_°C_per_s": "2.7e+10", "log10_rate_constant_per_s": {"rev-vdW-DF2": [-6.9, -4.0, -1.9], "r²SCAN+rVV10": [-6.8, -3.8, -1.8], "optB88-vdW": [-6.6, -3.7, -1.6], "RPBE": [-11.3, -7.5, -4.9], "range": [4.7, 3.8, 3.3], "range_without_RPBE": [0.3, 0.3, 0.3]}}, "from_the_gas": {"about": "Of an ideal gas that is trapped at every collision, and then either leaves or takes this step, on 15 sites a nm².", "collisions_per_site_and_s_at_10_Pa": [5000.0, 4500.0, 4200.0], "log10_chance_per_collision": {"rev-vdW-DF2": [0.0, -0.1, -0.6], "r²SCAN+rVV10": [0.0, -0.1, -0.8], "optB88-vdW": [0.0, 0.0, -0.1], "RPBE": [-17.3, -15.6, -14.3], "range": [17.3, 15.6, 14.2], "range_without_RPBE": [0.0, 0.1, 0.7]}}}, "in_rev-vdW-DF2": {"apart": {"Ru(chd)(CO)3*": "Ru to 1 Al; C to 1 Al; O to 1 Al (×2)", "Ru(chd)(CO)2*": "Ru to 4 Al and 1 Ru; C to 1 Al", "CO*": "C to 1 Al"}, "along_the_path": {"before": {"eV_against_the_top_on_the_structures_mesh": -0.37, "parting_Ru1–C18_Å": 2.21, "bonded": "Ru to 1 Al; C to 1 Al; O to 1 Al (×2)"}, "top": {"eV_against_the_top_on_the_structures_mesh": 0.0, "parting_Ru1–C18_Å": 2.83, "bonded": "Ru to 1 Al; O to 1 Al (×3); C to 3 Al and 1 Ru"}, "after": {"eV_against_the_top_on_the_structures_mesh": -0.13, "parting_Ru1–C18_Å": 3.52, "bonded": "Ru to 1 Al; O to 1 Al (×3); C to 2 Al and 1 Ru"}}, "at_the_top": {"bonds_to_the_slab_Å": {"Ru1–Al(s)": [2.69], "O17–Al(s)": [2.07], "C18–Al(s)": [1.96, 2.33, 2.46], "C18–Ru(s)": [2.35], "O19–Al(s)": [1.85], "O21–Al(s)": [2.06]}, "own_bonds_Å": {"Ru1–C2": 2.21, "Ru1–C4": 2.21, "C2–C4": 1.42, "Ru1–C6": 2.28, "C4–C6": 1.43, "C6–C8": 1.51, "C8–C11": 1.54, "Ru1–C14": 2.29, "C2–C14": 1.43, "C11–C14": 1.51, "Ru1–C16": 1.84, "C16–O17": 1.2, "C18–O19": 1.33, "Ru1–C20": 1.83, "C20–O21": 1.21}, "bader_charge_e": -2.78, "bader_charges_e": {"Ru1": 0.42, "C2": -0.1, "C4": -0.11, "C6": -0.14, "C8": 0.06, "C11": 0.06, "C14": -0.12, "C16": 0.74, "O17": -1.3, "C18": -0.31, "O19": -1.3, "C20": 0.67, "O21": -1.32}, "work_function_eV": {"clean": 3.39, "with_it": 3.56}, "d_band_centre_of_the_bonded_atoms_when_clean_eV": -1.23, "largest_move_of_a_slab_atom_Å": 0.3, "wavenumbers_cm-1": "29i 50 59 70 89 119 128 135 150 175 182 204 229 255 277 290 321 403 442 449 495 497 519 524 548 559 575 586 613 764 793 810 838 869 891 896 964 989 998 1062 1078 1097 1122 1144 1200 1237 1285 1312 1374 1379 1407 1423 1430 1669 1743 2772 2884 2899 2915 2993 3066 3084 3098", "structure_Å": "Ru1 0.00 0.00 2.96; C2 -0.36 -0.83 4.98; H3 -0.48 -0.12 5.80; C4 0.94 -1.24 4.54; H5 1.84 -0.86 5.02; C6 0.96 -2.03 3.35; H7 1.95 -2.24 2.93; C8 -0.05 -3.15 3.22; H9 0.29 -4.04 3.79; H10 -0.08 -3.49 2.16; C11 -1.45 -2.71 3.66; H12 -1.84 -3.39 4.44; H13 -2.16 -2.78 2.81; C14 -1.45 -1.30 4.18; H15 -2.43 -0.86 4.36; C16 -1.13 1.41 2.60; O17 -1.81 2.28 2.14; C18 -2.08 -0.62 1.14; O19 -3.19 -0.18 1.73; C20 1.41 1.07 2.51; O21 2.24 1.87 2.14; Al(s) 0.17 -0.09 0.29; Al(s) -1.93 2.15 0.08; Ru(s) -1.91 -0.03 -1.13; Al(s) -4.09 0.00 0.13; Al(s) -1.88 -2.26 0.09; Al(s) 2.31 2.09 0.09"}}, "notes": ["Ru(chd)(CO)3* is taken as it lands from the gas, with no full bond from its Ru to the slab. A form with one may be much lower, and may be the one in which it lands on another face.", "Whatever has over nine atoms other than H is in a wider cell than the rest. Each energy is taken against its own cell's clean slab."], "run_times": ["a search for a fragment's poses with the learned potential PET-MAD (147 atoms): 1,534 s on 16 vCPUs (AMD EPYC).", "a search for a step's saddles with the learned potential PET-MAD (147 atoms): 2,668 s on 16 vCPUs (AMD EPYC).", "rev-vdW-DF2 search for a saddle and its ends in our DFT code, with the learned potential PET-MAD choosing the steps, 2 runs (147 atoms): 1,213 to 2,790 s each on 16 vCPUs (AMD EPYC).", "rev-vdW-DF2 relaxation of a slab in our DFT code (126 atoms): 84 s on 16 vCPUs (AMD EPYC).", "rev-vdW-DF2 single point on a slab in our DFT code, with a search for lower electronic states, 2 runs (126 atoms): 59 to 556 s each on 16 vCPUs (AMD EPYC).", "r²SCAN+rVV10 single point on a slab in our DFT code, with a search for lower electronic states, 2 runs (126 to 147 atoms): 273 to 395 s each on 16 vCPUs (AMD EPYC, Intel Xeon).", "optB88-vdW single point on a slab in our DFT code, with a search for lower electronic states, 2 runs (126 to 147 atoms): 100 to 144 s each on 16 vCPUs (AMD EPYC).", "RPBE single point on a slab in our DFT code, with a search for lower electronic states, 2 runs (126 to 147 atoms): 68 to 114 s each on 16 vCPUs (AMD EPYC).", "searches for saddles and their ends with a learned potential, and not DFT (147 atoms): 40 s on one shared H100.", "a run of our DFT code that needed more memory (147 atoms): 340 s on 16 vCPUs (AMD EPYC).", "rev-vdW-DF2 single point on a slab in our DFT code, with a search for lower electronic states (147 atoms): 291 s on 32 vCPUs (AMD EPYC).", "rev-vdW-DF2 force constants of an adsorbate by finite differences in our DFT code, 4 runs (147 atoms): 979 to 1,749 s each on 16 vCPUs (AMD EPYC)."]}